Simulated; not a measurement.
{"formula": "SrLa2Ni", "space_group": "R3m", "property": "a calculation that gave no result", "of": {"calculation": "magnetocrystalline anisotropy", "settings": {"functional": "r2SCAN", "self-consistent": false}}, "method": {"name": "magnetocrystalline anisotropy, for the crystal as relaxed in r²SCAN", "program": "dft"}, "caution": "The crystal's structure or ground state is in some doubt; see the notes after the results.", "structure": {"cell": {"a": 4.165, "c": 30.291}, "sites": [["Sr", "3a", 0, 0, 0], ["La", "3a", 0, 0, 0.2176], ["La", "3a", 0, 0, 0.4516], ["Ni", "3a", 0, 0, 0.8354]], "relaxed_in": "r²SCAN", "starting_structure": "a calculated one from the Alexandria database"}, "ground_state": {"method": "r²SCAN", "program": "dft", "energy_above_hull_meV_per_atom": 72, "magnetic_order": "ferromagnetic", "kind_of_order_is_decided_in_this_method": false}, "notes_on_the_results": {"notes": ["The anisotropy is not settled, since the spins' response to spin–orbit coupling could not be solved.", "The remaining notes are on the crystal's structure and ground state.", "The magnetic order is undecided, since a rougher run with opposed spins, which are slight within the atomic spheres, ended near or below parallel spins and wasn't followed up. DFT often gives a metal weak moments that the real one lacks, so this one's may not be real."]}, "run_times": {"this_calculation": ["r²SCAN single point with force-theorem magnetic anisotropy, stopped by an error (4 atoms, 392 k-points, spin-polarised): 2.2 min on 16 vCPUs (Intel Xeon)."]}}